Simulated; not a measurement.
{"formula": "Cs2ZrO3", "space_group": "Cmcm", "property": "phonon spectrum", "method": {"name": "harmonic phonons by finite displacements in r²SCAN", "program": "The DFT code for the forces and phonopy 4.13 for the interpolation, with our own scripts for the force constants and sums", "known_error": "In our tests of r²SCAN on insulators without moments, the highest optical frequency at Γ, without any longitudinal shift, was typically 1.3% from the measured one (91 crystals) and the entropy at 298 K 1.2% (62), with nine in ten within about 6 and 4%, but one soft polar mode was 30% too low."}, "notes": ["The force constants are from frozen waves at 6 distinct wavevectors, on a superlattice that is at least 11 Å across.", "The LO–TO splitting is from Born charges and ε∞ found by perturbation theory with r²SCAN.", "The optical frequencies at Γ are without the shift of the longitudinal modes.", "The sums over the modes are given whether or not the crystal survives to each temperature, and leave out anharmonicity and thermal expansion.", "An instability between the calculated wavevectors could be missed, as could a weak one to a uniform strain.", "The Debye temperature is that of a Debye spectrum with the same mean frequency, and can lie far from the usual one, which rests on the sound waves.", "The dispersion's lines are in the reciprocal axes of the conventional cell, and run from Γ up to the wave that doubles the primitive cell. A point with * is interpolated, which is least sure for the lowest branches, and can make a real mode imaginary. At ζ = 0 the longitudinal modes have their shift for that direction.", "Wavevectors q are in the reciprocal axes of the conventional cell.", "The remaining notes are on the crystal's structure and ground state.", "The gap in r²SCAN is typically 20 to 30% too narrow, by our tests."], "structure": {"cell": {"a": 11.35, "b": 7.73, "c": 5.954}, "sites": [["Cs", "8g", 0.1632, 0.1459, 0.25], ["Zr", "4c", 0, 0.5833, 0.25], ["O", "4c", 0, 0.8313, 0.25], ["O", "8e", 0.3824, 0, 0]], "relaxed_in": "r²SCAN", "starting_structure": "a calculated one from the Materials Project"}, "values": {"has_imaginary_modes": false, "highest_frequency_cm-1": 725, "optical_frequencies_at_gamma_cm-1": [45, 48, 55, 68, 70, 73, 75, 76, 86, 89, 95, 104, 105, 115, 134, 171, 173, 198, 212, 275, 275, 331, 332, 356, 389, 422, 455, 468, 508, 554, 594, 679, 703], "highest_longitudinal_frequency_at_gamma_cm-1": 725, "frequencies_at_zone_boundary_cm-1": {"q = (0, 0, 1/2)": [25, 25, 49, 49, 51, 51, 73, 73, 82, 82, 83, 83, 102, 102, 106, 106, 172, 172, 177, 177, 226, 226, 232, 232, 328, 328, 411, 411, 452, 452, 535, 535, 573, 573, 691, 691], "q = (1, 0, 0)": [27, 32, 44, 45, 54, 56, 59, 70, 72, 83, 87, 87, 89, 98, 106, 107, 118, 130, 174, 176, 202, 208, 260, 274, 330, 337, 357, 389, 422, 459, 508, 534, 572, 592, 681, 707], "q = (1/2, 1/2, 1/2)": [31, 31, 45, 45, 56, 56, 69, 69, 77, 77, 82, 82, 95, 95, 97, 97, 165, 165, 185, 185, 226, 226, 247, 247, 321, 321, 414, 414, 460, 460, 517, 517, 561, 561, 700, 700], "q = (1/2, 1/2, 0)": [39, 42, 47, 48, 51, 59, 62, 67, 76, 77, 80, 82, 87, 89, 106, 110, 132, 137, 149, 172, 197, 199, 278, 297, 328, 329, 356, 389, 422, 457, 493, 508, 558, 626, 701, 709], "q = (1, 0, 1/2)": [44, 44, 47, 47, 52, 52, 72, 72, 74, 74, 89, 89, 99, 99, 100, 100, 174, 174, 177, 177, 227, 227, 232, 232, 337, 337, 416, 416, 469, 469, 510, 510, 557, 557, 693, 693]}, "dispersion_cm-1": {"(ζ, 0, 0)": {"ζ = 0": [0, 0, 0, 45, 48, 55, 68, 70, 75, 76, 76, 86, 89, 95, 104, 115, 134, 142, 171, 173, 198, 219, 275, 275, 331, 332, 356, 389, 422, 455, 508, 554, 561, 594, 679, 703], "ζ = 1/2*": [18, 26, 44, 46, 54, 55, 62, 70, 71, 80, 81, 85, 87, 90, 100, 116, 132, 134, 173, 174, 199, 214, 267, 275, 330, 335, 356, 389, 422, 457, 508, 539, 570, 593, 680, 706], "ζ = 1": [27, 32, 44, 45, 54, 56, 59, 70, 72, 83, 87, 87, 89, 98, 106, 107, 118, 130, 174, 176, 202, 208, 260, 274, 330, 337, 357, 389, 422, 459, 508, 534, 572, 592, 681, 707]}, "(0, ζ, 0)": {"ζ = 0": [0, 0, 0, 45, 48, 55, 68, 70, 73, 76, 79, 86, 89, 95, 105, 115, 134, 139, 171, 173, 198, 212, 275, 275, 331, 339, 356, 389, 422, 455, 468, 508, 554, 638, 703, 725], "ζ = 1/2*": [32, 40, 41, 44, 56, 59, 67, 67, 69, 77, 81, 87, 87, 91, 97, 116, 132, 137, 149, 171, 197, 201, 279, 291, 329, 331, 356, 389, 422, 457, 494, 508, 557, 625, 697, 717], "ζ = 1": [27, 32, 44, 45, 54, 56, 59, 70, 72, 83, 87, 87, 89, 98, 106, 107, 118, 130, 174, 176, 202, 208, 260, 274, 330, 337, 357, 389, 422, 459, 508, 534, 572, 592, 681, 707]}, "(0, 0, ζ)": {"ζ = 0": [0, 0, 0, 48, 55, 68, 70, 72, 73, 75, 76, 86, 89, 95, 104, 105, 116, 134, 171, 173, 198, 212, 275, 278, 331, 332, 389, 422, 455, 468, 508, 551, 554, 594, 679, 703], "ζ = 1/4*": [17, 31, 41, 46, 48, 56, 74, 76, 79, 80, 81, 85, 96, 98, 104, 106, 150, 158, 173, 175, 182, 213, 260, 291, 299, 341, 397, 419, 452, 462, 517, 549, 558, 588, 683, 699], "ζ = 1/2": [25, 25, 49, 49, 51, 51, 73, 73, 82, 82, 83, 83, 102, 102, 106, 106, 172, 172, 177, 177, 226, 226, 232, 232, 328, 328, 411, 411, 452, 452, 535, 535, 573, 573, 691, 691]}}, "density_of_states": {"bin_width_cm-1": 40, "percent_of_modes": [5, 22, 17, 4, 10, 3, 3, 4, 4, 2, 5, 4, 4, 3, 2, 1, 0, 6, 0]}, "mean_frequency_cm-1": 240, "mean_frequency_by_element_cm-1": {"Cs": 68, "Zr": 236, "O": 356}, "debye_temperature_of_the_mean_frequency_K": 461, "widest_gap_cm-1": 41, "branch_groups": [{"branches": 26, "range_cm-1": [0, 348], "kinetic_energy_percent": {"Cs": 46, "O": 35, "Zr": 19}}, {"branches": 8, "range_cm-1": [356, 638], "kinetic_energy_percent": {"O": 89, "Zr": 11}}, {"branches": 2, "range_cm-1": [679, 725], "kinetic_energy_percent": {"O": 90}}], "zero_point_energy_meV_per_atom": 44.6, "vibrational_free_energy_meV_per_atom": {"50 K": 44, "100 K": 38, "200 K": 18, "298 K": -12, "600 K": -143, "1000 K": -374}, "vibrational_entropy_J_per_K_mol_atoms": {"50 K": 6.1, "100 K": 13.8, "200 K": 25.1, "298 K": 33.1, "600 K": 49.1, "1000 K": 61.5}, "isochoric_heat_capacity_J_per_K_mol_atoms": {"50 K": 8.7, "100 K": 13.7, "200 K": 18.8, "298 K": 21.4, "600 K": 23.9, "1000 K": 24.5}, "isochoric_specific_heat_at_298_K_J_per_g_K": 0.317, "mean_on_site_force_constant_N_per_m": {"Cs": 42, "Zr": 448, "O": 155}, "rms_displacement_along_one_axis_at_298_K_Å": {"Cs": 0.141, "Zr": 0.092, "O": 0.14}, "rms_displacement_along_one_axis_at_0_K_Å": {"Cs": 0.047, "Zr": 0.037, "O": 0.069}, "rms_displacement_by_axis_at_298_K_Å": {"Cs": {"a": 0.136, "b": 0.133, "c": 0.151}, "Zr": {"a": 0.104, "b": 0.092, "c": 0.077}, "O": {"a": 0.149, "b": 0.138, "c": 0.131}}}, "ground_state": {"method": "r²SCAN", "program": "dft", "energy_above_hull_meV_per_atom": 0, "magnetic_order": "none"}, "notes_on_the_results": {"notes": ["The zone's boundary is listed only where a wave doubles the cell. The softest mode there has 89% of its kinetic energy on Cs. Cs moves furthest."]}, "run_times": {"this_property": ["r²SCAN single point, 13 runs (12 atoms, 48 k-points): 8 to 15 s each on 4 vCPUs (AMD EPYC), summing to 3.0 min.", "r²SCAN single point, 36 runs (24 atoms, 24 k-points): 8 to 14 s each on 16 vCPUs (AMD EPYC), summing to 6.4 min.", "r²SCAN DFPT permittivity and Born charges with their ground state (12 atoms, 36 k-points, further k-points of its own for the field's response): 10 s on 16 vCPUs (AMD EPYC).", "phonopy, phonon spectrum and thermal properties from given force constants (12 atoms): 2 s on 4 vCPUs (AMD EPYC).", "phonopy, phonon density of states from given force constants (12 atoms): 2 s on 4 vCPUs (AMD EPYC).", "phonopy, phonon dispersion from given force constants (12 atoms): 2 s on 4 vCPUs (AMD EPYC).", "Together these used 2.0 vCPU-hours."]}}